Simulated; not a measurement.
{"formula": "HoPtAs", "space_group": "P6_3/mmc", "property": "band gap", "method": {"name": "HSE06, without phonons or spin–orbit coupling", "program": "our DFT code", "known_error": "In our tests HSE06 closed several narrow gaps, of up to 0.3 eV, and an optical one of 0.75 eV. A zero can also be false where the real crystal has a lower symmetry."}, "notes": ["The remaining notes are on the crystal's structure and ground state.", "Ho is calculated as trivalent, with its 4f electrons held in the core, so their moment and levels are left out. Its PAW file is pslibrary's, regenerated with an added f projector that was set by agreement with VASP.", "The ground state's values with spin–orbit coupling are our DFT code's without it, plus the changes that VASP finds in r²SCAN, since our DFT code can't add it with our PAW files that hold 4f electrons in the core."], "caution": "The crystal's structure or ground state is in some doubt; see the notes after the results.", "structure": {"cell": {"a": 4.257, "c": 15.139}, "sites": [["Ho", "2a", 0, 0, 0], ["Ho", "2b", 0, 0, 0.25], ["Pt", "4f", "1/3", "2/3", 0.1362], ["As", "4f", "1/3", "2/3", 0.6159]], "relaxed_in": "r²SCAN", "starting_structure": "a calculated one from the Materials Project"}, "values": {"band_gap_eV": 0.0}, "ground_state": {"method": "r²SCAN", "program": "our DFT code", "energy_above_hull_meV_per_atom": 0, "band_gap_eV": 0.0, "band_gap_with_spin_orbit_eV": 0.0, "magnetic_order_without_4f_moments": "none"}, "notes_on_the_results": {"notes": ["The remaining notes are on the crystal's structure and ground state.", "Learned potentials relaxed some other structures of this formula and put them higher, and DFT didn't calculate them, so one may still be lower."]}, "run_times": {"this_property": ["Our DFT code, HSE06 single point with band energies (12 atoms, 98 k-points, bands at 2 k-points): 2.5 min on 16 vCPUs (AMD EPYC)."]}}